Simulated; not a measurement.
{"formula": "HoPtGe2", "space_group": "Immm", "property": "electric field gradients and quadrupole couplings", "method": {"name": "r²SCAN", "program": "our DFT code", "known_error": "These runs use's own PAW data, which differ from the ground state's."}, "notes": ["The gradients are for atoms at rest. Vzz is the tensor's principal value of largest size. A coupling is the size of eQVzz/h, for the isotope's tabulated quadrupole moment Q (Stone, IAEA, INDC(NDS)-0833, 2021). A site's number counts its element's sites in the structure's order.", "Spin–orbit coupling is left out, which can move the gradients at and beside Pt. In our tests it moved some heavy elements' by next to nothing, and Bi's in Bi₂Se₃ by over half.", "We haven't compared a gradient at Pt with measurement, so the known error doesn't cover it.", "In our tests on five metals of lanthanides with 4f in the core, each relaxed in both codes, our DFT code's and VASP's gradients at atoms other than the lanthanide and Pt differed by up to a quarter, and small ones and their asymmetries by more.", "Any hyperfine field from the 4f moments of Ho is left out.", "The remaining notes are on the crystal's structure and ground state.", "Ho is calculated as trivalent, with its 4f electrons held in the core, so their moment and levels are left out. Its PAW file is pslibrary's, regenerated with an added f projector that was set by agreement with VASP.", "The ground state's values with spin–orbit coupling are our DFT code's without it, plus the changes that VASP finds in r²SCAN, since our DFT code can't add it with our PAW files that hold 4f electrons in the core."], "caution": "Some of these results are doubtful; see the notes after them.", "structure": {"cell": {"a": 4.294, "b": 8.673, "c": 16.398}, "sites": [["Ho", "4g", 0, 0.2368, 0], ["Ho", "4i", 0, 0, 0.2005], ["Pt", "8l", 0, 0.2478, 0.3522], ["Ge", "4i", 0, 0, 0.4277], ["Ge", "4j", 0.5, 0, 0.0738], ["Ge", "8l", 0, 0.3497, 0.2019]], "relaxed_in": "r²SCAN", "starting_structure": "a measured one from the Crystallography Open Database"}, "values": {"sites": {"Ho1": {"Vzz_1e21_V_per_m2": null}, "Ho2": {"Vzz_1e21_V_per_m2": null}, "Pt": {"Vzz_1e21_V_per_m2": 6.11, "asymmetry": 0.84, "Vzz_axis": "towards a neighbouring Ge"}, "Ge1": {"Vzz_1e21_V_per_m2": -9.73, "asymmetry": 0.87, "isotope": "73Ge", "quadrupole_coupling_size_MHz": 46.1, "highest_NQR_line_MHz": 7.2}, "Ge2": {"Vzz_1e21_V_per_m2": 2.92, "asymmetry": 0.56, "isotope": "73Ge", "quadrupole_coupling_size_MHz": 13.8, "highest_NQR_line_MHz": 2.25}, "Ge3": {"Vzz_1e21_V_per_m2": 9.42, "asymmetry": 0.19, "isotope": "73Ge", "quadrupole_coupling_size_MHz": 44.7, "highest_NQR_line_MHz": 7.42}}}, "ground_state": {"method": "r²SCAN", "program": "our DFT code", "energy_above_hull_meV_per_atom": 10, "magnetic_order_without_4f_moments": "none"}, "notes_on_the_results": {"notes": ["In 10²¹ V/m², Vzz comes out as +8.06 (asymmetry 0.25) at Ho1 and −4.62 (asymmetry 0.42) at Ho2. That isn't given as a value, since the 4f electrons are frozen as a round shell, which leaves out their own gradient.", "At Pt, a coarser mesh of k-points changes the gradient by 10%.", "By Löwdin's projections in our DFT code, Pt's d orbitals hold 8.92 electrons, and dxy + dx²−y² − (dxz + dyz)/2 − dz² is +0.05, with z along the axis of Vzz. These counts move charge from anions to cations, so they compare only between sites with like neighbours, and to about 0.03 electron. A positive imbalance makes Vzz more positive, but uneven p orbitals, which aren't counted, often outweigh it.", "The gradient at Pt is what is left of large parts that cancel.", "At Ge1, Ge2 and Ge3, a coarser mesh of k-points may change the gradient by up to a quarter, or by 0.04 × 10²¹ V/m² where it is small.", "Where the asymmetry is near 1, Vzz's sign and axis say little."]}, "run_times": {"this_property": ["Our DFT code, r²SCAN single point with electric field gradients (16 atoms, 648 k-points): 3.9 min on 4 vCPUs (Intel Xeon).", "Our DFT code, r²SCAN single point with electric field gradients on a coarser k-mesh as a check (16 atoms, 288 k-points): 56 s on 4 vCPUs (Intel Xeon).", "Our DFT code, r²SCAN single point (16 atoms, 288 k-points): 25 s on 16 vCPUs (AMD EPYC).", "Together these used 26 vCPU-minutes."]}}